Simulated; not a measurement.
{"material": "amorphous Al₄₉Si₃₉La₁₂ oxide", "family": "silicate, aluminate and oxynitride glasses", "design": {"Al": 49, "Mg": 0, "Sr": 0, "La": 12, "Y": 0, "Sc": 0, "Ta": 0, "Ti": 0, "nitrogen": 0}, "nominal_atomic_percent": {"Al": 18.18, "Si": 14.47, "La": 4.45, "O": 62.89}, "method": "A learned potential (a NEP fitted to r²SCAN) cooled 16 melts of about 400 atoms from 3590 K at 7 K/ps in LAMMPS. Anions were kept from pairing in the melts, and any percentage of N in the name is of the anions. The densities and neighbours are the potential's, at 300 K, over the 16 that stayed amorphous. The mean coordination counts the anions around a cation, which lie within 2.4 Å of Al, 3.2 Å of La and 2.1 Å of Si. The neighbours are counted in the same way. The rest are means over small cells, which the potential quenched faster. r²SCAN in the DFT code relaxed the atoms without spin, in a cell whose volume the potential had set, and HSE06 was run on the result. A gap lies between a cell's highest filled and lowest empty levels at Γ, so tail and defect states count. The formation energy is from the elements' crystals and O₂ and N₂ molecules, with no correction. The quench is many orders of magnitude faster than any real melt's, and the glass has no hydrogen or pores, so a deposited film may be denser or lighter. This composition may crystallise or unmix when it is really melted.", "check_against_measurements": {"summary": "This method's density was compared with 56 measurements on bulk silicate, aluminate and oxynitride glasses, of which 23 were new after the potential's last refit. It was 4% low on average and 11% low at worst, in the only glass with Ta, and a change between two glasses was off by 3.7% (root mean square). Only one glass had Ti, and every one with nitrogen also had Mg, Sr, Sc, Y or La. The number density is the same quantity over the known mean mass, so it has the same errors. No deposited film was compared, and nor was any gap, formation energy or coordination number.", "properties": {"density": {"bar": "met", "least_change_taken_as_resolved": "8%"}, "number density": {"bar": "met", "least_change_taken_as_resolved": "8%"}}}, "density_g_per_cm3": {"mean": 3.076, "standard_error": 0.01}, "atoms_per_nm3": {"mean": 73.462, "standard_error": 0.23}, "mean_coordination": {"mean": 4.514, "standard_error": 0.012}, "formation_energy_ev_per_atom": {"mean": -3.116, "standard_error": 0.006}, "r2scan_gap_ev": {"mean": 4.24, "standard_error": 0.154}, "hse06_gap_ev": {"mean": 5.628, "standard_error": 0.123}, "each_glass_density_g_per_cm3": [3.051, 3.063, 3.076, 3.127, 3.016, 3.094, 3.083, 3.096, 3.152, 3.057, 3.04, 3.071, 3.129, 3.011, 3.031, 3.122], "neighbours": {"Al": {"O": {"number": 4.23, "distance_angstrom": 1.798}}, "La": {"O": {"number": 7.326, "distance_angstrom": 2.609}}, "Si": {"O": {"number": 4.004, "distance_angstrom": 1.633}}}, "small_cells": {"asked": 6, "relaxed": 6, "with_hse06": 6, "whose_relaxation_ended_early": 0, "with_crystalline_order": 0}, "run_times": ["a learned potential's quench at 7 K/ps in LAMMPS, 4 melts to a run, 4 runs (399 to 404 atoms): 5,442 to 5,492 s each on 4 vCPUs (AMD EPYC).", "a learned potential's quench of 6 small cells in LAMMPS (81 atoms): 210 s on 4 vCPUs (AMD EPYC).", "r²SCAN relaxation, 6 runs (78 to 81 atoms): 26 to 59 s each on 16 vCPUs (AMD EPYC, Intel Xeon).", "r²SCAN single point, 6 runs (78 to 81 atoms): 5 to 16 s each on 16 vCPUs (AMD EPYC, Intel Xeon).", "HSE06 single point, 6 runs (78 to 81 atoms): 12 to 23 s each on 16 vCPUs (AMD EPYC)."]}